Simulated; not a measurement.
{"formula": "C26H37ClO6SSi", "space_group": "P1", "property": "relaxed structure and formation energy", "method": {"name": "r²SCAN+rVV10", "program": "dft", "known_error": "On molecular and organic crystals with hydrogen in our tests, none with a Hubbard U, it put 14 formation energies 0.1 eV per atom below their measured enthalpies, and made volumes 5% too small, on average. Its competing phases and elements may have used any of our builds. Put on one zero, their energies agreed within 0.13 meV per atom in nine of ten, but about one magnetic run in fifty ended in another state."}, "notes": ["The hull is built from a list of measured and predicted phases of these elements, in the same method. Most of those were relaxed by a learned potential and then loosely by DFT, which in a few left the potential's cell as it was.", "The formation energy leaves out zero-point energy, which matters with so much hydrogen.", "The cohesive energy is relative to free atoms, and not to free molecules.", "An organic compound can lie far above the hull and still keep, since its bonds change only over high barriers.", "The groups are judged by their atoms' distances, and leave out bonds to metals.", "A label such as H1 counts that element's sites, in the structure's order.", "Our list of phases has no other structure of this formula, so none was compared.", "In a crystal of molecules, the gap in r²SCAN+rVV10 was typically 35 to 45% narrower than by G₀W₀ in our tests."], "values": {"formation_energy_eV_per_atom": -0.233, "energy_above_hull_meV_per_atom": 223, "cohesive_energy_eV_per_atom": 4.58, "band_gap_eV": 2.67, "gap_is_direct": false, "least_direct_gap_eV": 2.7, "density_g_per_cm3": 1.37, "volume_Å3_per_atom": 9.11, "magnetic_order": "none", "covalent_groups_of_non_metals_per_formula_unit": {"C26H37ClO6SSi": 1}, "dimensions_of_bonding": 0, "is_polar": true, "nearest_neighbours_Å": {"H–C": 1.08, "C–O": 1.21, "C–C": 1.34, "O–S": 1.44, "Si–O": 1.66, "C–Cl": 1.81}, "neighbours": {"H1, H2, H3, H4, H5, H6, H7, H8, H9, H10, H11, H12, H13, H14, H15, H16, H17, H18, H19, H20, H21, H22, H23, H24, H25, H26, H27, H28, H29, H30, H31, H32, H33, H34, H35, H36 and H37": "1 C at 1.08 to 1.10 Å", "Si": "1 O at 1.66 Å and 3 C (1 at 1.88 and 2 at 1.89 Å) [SiOC₃ tetrahedron, angles 103 to 115°]", "C1, C2, C10, C16, C21 and C25": "3 H at 1.09 to 1.10 Å and 1 C at 1.53 Å", "C3, C17, C19, C20, C23 and C24": "1 H at 1.08 Å and 2 C at 1.34 to 1.49 Å (C–C–C 119 to 123°)", "C4, C9 and C26": "1 H at 1.10 Å, 2 C at 1.53 Å (C–C–C 110 to 111°) and 1 Si at 1.88 to 1.89 Å", "C5": "2 C at 1.34 and 1.52 Å and 1 O at 1.35 Å", "C6 and C13": "2 H at 1.09 to 1.10 Å (106 to 107° apart) and 2 C at 1.49 to 1.54 Å (C–C–C 113°)", "C7": "2 H at 1.10 Å (108° apart), 1 O at 1.40 Å and 1 C at 1.52 Å (O–C–C 108°)", "C8": "4 C (2 at 1.52, 1 at 1.53 and 1 at 1.54 Å)", "C11": "1 H at 1.09 Å and 3 C (1 at 1.52 and 2 at 1.54 Å)", "C12 and C14": "1 O at 1.21 Å and 2 C at 1.50 to 1.55 Å", "C15": "2 C at 1.54 and 1.55 Å (117° apart), 1 Cl at 1.81 Å and 1 S at 1.87 Å", "C18": "2 C at 1.39 Å (122° apart) and 1 S at 1.76 Å", "C22": "3 H (1 at 1.08 and 2 at 1.09 Å) and 1 O at 1.43 Å", "O1": "2 C at 1.35 and 1.43 Å (116° apart)", "O2": "1 C at 1.40 Å and 1 Si at 1.66 Å (C–O–Si 131°)", "O3 and O5": "1 S at 1.44 to 1.45 Å", "O4 and O6": "1 C at 1.21 Å", "S": "2 O at 1.44 and 1.45 Å (120° apart) and 2 C at 1.76 and 1.87 Å", "Cl": "1 C at 1.81 Å"}, "lowest_mixture_of_other_formulas": [{"formula": "CH4", "space_group": "I-43m", "share_of_atoms": 0.486, "formation_energy_eV_per_atom": -0.258, "structure_is_from": "the Materials Project"}, {"formula": "C", "share_of_atoms": 0.264}, {"formula": "(H3O)Cl·3H2O", "space_group": "P2_1", "share_of_atoms": 0.194, "formation_energy_eV_per_atom": -1.045, "structure_is_by_analogy": true}, {"formula": "SiO2", "space_group": "P3_221", "share_of_atoms": 0.042, "formation_energy_eV_per_atom": -3.055, "structure_is_from": "the Materials Project"}, {"formula": "S", "share_of_atoms": 0.014}], "energy_above_that_mixture_meV_per_atom": 223}, "structure": {"cell": {"a": 8.105, "b": 8.326, "c": 10.372, "alpha": 95.05, "beta": 109.64, "gamma": 91.38}, "sites": [["H", "1a", 0, 0, 0], ["H", "1a", -0.0199, 0.0014, 0.3726], ["H", "1a", 0.0133, 0.9143, 0.6055], ["H", "1a", 0.048, 0.6495, 0.6397], ["H", "1a", 0.0525, 0.4663, 0.8261], ["H", "1a", 0.0881, 0.5713, 0.4893], ["H", "1a", 0.0989, 0.2611, 0.8083], ["H", "1a", 0.1647, 0.7843, 0.2836], ["H", "1a", 0.1829, 0.8239, 0.1267], ["H", "1a", 0.2243, 0.1458, 0.2529], ["H", "1a", 0.2594, 0.4449, 0.703], ["H", "1a", 0.2398, 0.8664, 0.5148], ["H", "1a", 0.3103, 0.0667, 0.7182], ["H", "1a", 0.3352, 0.2394, 0.0651], ["H", "1a", 0.3737, -0.0224, 0.4464], ["H", "1a", 0.4206, 0.2282, 0.3825], ["H", "1a", 0.4691, 0.8843, 0.5975], ["H", "1a", 0.4692, 0.7869, 0.323], ["H", "1a", 0.4673, 0.6356, 0.7793], ["H", "1a", 0.5121, 0.3048, 0.7573], ["H", "1a", 0.5315, 0.3014, 0.1995], ["H", "1a", 0.546, 0.2562, 0.5997], ["H", "1a", 0.6215, 0.1296, 0.7329], ["H", "1a", 0.7017, 0.6423, 0.6755], ["H", "1a", 0.6778, 0.0934, 0.3123], ["H", "1a", 0.7494, 0.258, 0.4414], ["H", "1a", 0.7681, 0.9876, 0.1072], ["H", "1a", 0.7748, 0.4015, 0.0655], ["H", "1a", 0.7692, 0.2123, 0.9683], ["H", "1a", 0.7932, 0.892, 0.4945], ["H", "1a", 0.8219, 0.2498, 0.2984], ["H", "1a", 0.8358, 0.393, 0.9154], ["H", "1a", 0.862, 0.0555, 0.6238], ["H", "1a", 0.8918, 0.5136, 0.516], ["H", "1a", 0.8987, 0.3289, 0.7014], ["H", "1a", 0.9712, 0.8205, 0.7906], ["H", "1a", 0.9473, 0.6122, 0.0563], ["Si", "1a", 0.15, 0.2229, 0.5316], ["C", "1a", 0.0326, 0.5417, 0.5674], ["C", "1a", 0.039, 0.3613, 0.751], ["C", "1a", 0.0756, 0.5874, 0.1249], ["C", "1a", 0.1231, 0.402, 0.6451], ["C", "1a", 0.1183, 0.4354, 0.146], ["C", "1a", 0.1975, 0.7298, 0.1957], ["C", "1a", 0.2868, 0.2545, 0.3215], ["C", "1a", 0.2983, 0.3906, 0.2353], ["C", "1a", 0.3395, 0.1036, 0.6284], ["C", "1a", 0.3556, 0.9495, 0.542], ["C", "1a", 0.3905, 0.6877, 0.2515], ["C", "1a", 0.4, 0.5385, 0.3279], ["C", "1a", 0.4026, 0.341, 0.1396], ["C", "1a", 0.4324, 0.4769, 0.0621], ["C", "1a", 0.4772, 0.6473, 0.1421], ["C", "1a", 0.5141, 0.2049, 0.6825], ["C", "1a", 0.5859, 0.7116, 0.8281], ["C", "1a", 0.6081, 0.8081, 0.9501], ["C", "1a", 0.7179, 0.7163, 0.7708], ["C", "1a", 0.7564, 0.9119, 0.0137], ["C", "1a", 0.7903, 0.1763, 0.3704], ["C", "1a", 0.8375, 0.33, 0.0038], ["C", "1a", 0.8675, 0.8181, 0.834], ["C", "1a", 0.8855, 0.9174, 0.9536], ["C", "1a", 0.902, -0.0192, 0.5486], ["C", "1a", 0.9476, 0.0836, 0.4488], ["O", "1a", 0.0128, 0.3017, 0.0859], ["O", "1a", 0.1907, 0.3069, 0.4055], ["O", "1a", 0.2733, 0.7657, 0.9158], ["O", "1a", 0.4371, 0.4547, 0.9469], ["O", "1a", 0.4622, 0.9577, 0.111], ["O", "1a", 0.4862, 0.5369, 0.4478], ["S", "1a", 0.4399, 0.8087, 0.0225], ["Cl", "1a", 0.71, 0.6466, 0.2334]], "relaxed_in": "r²SCAN+rVV10", "before_relaxation": {"source": "a measured one from the Crystallography Open Database", "space_group": "P1", "cell": {"a": 8.185, "b": 8.49, "c": 10.585, "alpha": 94.64, "beta": 108.84, "gamma": 91.73}, "sites": [["H", "1a", 0, 0, 0], ["H", "1a", 0.0003, 0.042, 0.394], ["H", "1a", 0.0244, 0.9604, 0.6064], ["H", "1a", 0.0667, 0.6613, 0.6318], ["H", "1a", 0.072, 0.4863, 0.8145], ["H", "1a", 0.111, 0.5901, 0.5027], ["H", "1a", 0.119, 0.3055, 0.8003], ["H", "1a", 0.1872, 0.7964, 0.2903], ["H", "1a", 0.2081, 0.8354, 0.1508], ["H", "1a", 0.2556, 0.1898, 0.274], ["H", "1a", 0.2649, 0.4739, 0.6998], ["H", "1a", 0.2661, 0.9264, 0.5169], ["H", "1a", 0.3242, 0.1037, 0.7121], ["H", "1a", 0.3706, 0.2817, 0.0939], ["H", "1a", 0.4202, 0.0137, 0.4823], ["H", "1a", 0.4286, 0.2608, 0.3899], ["H", "1a", 0.4612, 0.9223, 0.6145], ["H", "1a", 0.4798, 0.8029, 0.3291], ["H", "1a", 0.4922, 0.6787, 0.8038], ["H", "1a", 0.5087, 0.3335, 0.7467], ["H", "1a", 0.5457, 0.3435, 0.2108], ["H", "1a", 0.571, 0.2667, 0.6251], ["H", "1a", 0.6119, 0.1754, 0.7573], ["H", "1a", 0.7078, 0.6816, 0.7023], ["H", "1a", 0.7236, 0.1305, 0.328], ["H", "1a", 0.7787, 0.2757, 0.4424], ["H", "1a", 0.7898, 0.9922, 0.105], ["H", "1a", 0.8133, 0.4111, 0.0705], ["H", "1a", 0.8142, 0.252, 0.9788], ["H", "1a", 0.83, 0.9382, 0.5053], ["H", "1a", 0.8532, 0.2713, 0.3198], ["H", "1a", 0.8817, 0.4173, 0.9453], ["H", "1a", 0.8851, 0.0834, 0.6197], ["H", "1a", 0.9332, 0.536, 0.5236], ["H", "1a", 0.9385, 0.3609, 0.7064], ["H", "1a", 0.9641, 0.8369, 0.8031], ["H", "1a", 0.9911, 0.6293, 0.0835], ["Si", "1a", 0.1731, 0.2546, 0.5393], ["C", "1a", 0.0559, 0.5669, 0.5692], ["C", "1a", 0.0612, 0.3924, 0.7514], ["C", "1a", 0.1022, 0.6122, 0.1436], ["C", "1a", 0.1451, 0.4304, 0.6472], ["C", "1a", 0.1462, 0.4643, 0.1626], ["C", "1a", 0.2213, 0.7526, 0.2135], ["C", "1a", 0.3117, 0.2858, 0.3335], ["C", "1a", 0.3247, 0.4205, 0.2505], ["C", "1a", 0.3562, 0.1386, 0.6347], ["C", "1a", 0.3779, 0.9866, 0.5549], ["C", "1a", 0.4117, 0.7131, 0.2648], ["C", "1a", 0.4219, 0.5659, 0.3387], ["C", "1a", 0.4301, 0.3742, 0.1567], ["C", "1a", 0.4509, 0.5089, 0.0782], ["C", "1a", 0.4978, 0.6762, 0.1553], ["C", "1a", 0.5273, 0.2374, 0.6965], ["C", "1a", 0.5968, 0.7418, 0.8446], ["C", "1a", 0.6248, 0.8331, 0.9654], ["C", "1a", 0.7245, 0.7444, 0.7845], ["C", "1a", 0.7733, 0.9289, 0.0231], ["C", "1a", 0.818, 0.2069, 0.3804], ["C", "1a", 0.8755, 0.3545, 0.0175], ["C", "1a", 0.8758, 0.8377, 0.8434], ["C", "1a", 0.8983, 0.9324, 0.9614], ["C", "1a", 0.9237, 0.0158, 0.5566], ["C", "1a", 0.9731, 0.1175, 0.4609], ["O", "1a", 0.0459, 0.33, 0.1018], ["O", "1a", 0.2122, 0.3343, 0.4155], ["O", "1a", 0.2953, 0.7997, 0.9414], ["O", "1a", 0.4492, 0.4889, 0.963], ["O", "1a", 0.4899, 0.979, 0.1293], ["O", "1a", 0.5048, 0.5646, 0.4559], ["S", "1a", 0.4628, 0.8364, 0.042], ["Cl", "1a", 0.7265, 0.6752, 0.2417]]}}, "measured": ["Measured at 173 K: a = 8.185 Å, b = 8.490 Å, c = 10.585 Å, α = 94.64°, β = 108.84° and γ = 91.73° (Uetake et al., The Journal of organic chemistry, 2015; COD 4030593). The relaxed volume is 5.3% smaller. In the measured cell, the relaxed fractional coordinates put every atom but H within 0.15 Å of its measured place, and every H within 0.35 Å. A measured place of H is often rough, above all where it was found with X-rays, which hardly see H and put it too near the atom that it is bonded to."], "notes_on_the_results": {"notes": ["DFT reaches this structure both by itself and after a learned potential has taken the relaxation's first steps. No distortion of lower symmetry was looked for, except any that an order of spins or orbitals brings, so the crystal may be unstable against one.", "Its volume ends 5% smaller than in the measured structure from which it began. The calculation leaves out thermal and zero-point expansion.", "The strongest bonds, judged by their lengths, form separate H₃₇SiC₂₆O₆SCl groups, and the shortest contact between those is H–H at 2.18 Å. Between atoms other than H it is C–O at 3.16 Å.", "The formation energy is relative to H₂ molecules, diamond Si, graphite, O₂ molecules, orthorhombic S₈ and Cl₂ molecules.", "No moments survive from a start with parallel spins.", "The band gap is indirect, from Γ to the zone-boundary point k = (0.5, 0, 0). The least direct gap lies at the zone-boundary point k = (0.5, 0, 0). Here k is in the reciprocal axes of the conventional cell."]}, "run_times": {"relaxation_and_ground_state": ["The learned potential PET-MAD, first guess at the structure, which DFT may not use (72 atoms): 40 s on 4 vCPUs (Intel Xeon).", "r²SCAN+rVV10 single point, 2 runs (72 atoms, 18 k-points, spin-polarised): 35 to 71 s each on 16 vCPUs (Intel Xeon).", "r²SCAN+rVV10 relaxation, 3 runs (72 atoms): from 24 s (12 k-points, 11 steps) to 84 s (18 k-points, 14 steps) on 16 vCPUs, summing to 2.3 min.", "r²SCAN+rVV10 single point with band energies, 2 runs (72 atoms, 18 k-points): 54 s (bands at 44 k-points) and 56 s (bands at 68 k-points) on 16 vCPUs (Intel Xeon).", "Together these used 98 vCPU-minutes."]}}